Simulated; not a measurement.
{"formula": "SrVO2(SeO3)F", "space_group": "Pbca", "property": "point defect", "of": {"defect": "O vacancy", "site": ["O", "8c", 0.1284, 0.6122, 0.391]}, "method": {"name": "DD-RSH-CAM supercell at one k-point, with the atoms held where r²SCAN left them after a search in PBEsol, and corrected for its size", "program": "VASP 6.6.1, with our DFT code for the band gap and the permittivities, and pydefect 0.10.1 for the correction", "known_error": "Seven anion vacancies' levels were 0.2 eV from measured ones on average."}, "notes": ["Charges from +2 to 0 were calculated, in a supercell of 144 atoms whose images lie 12.7 Å apart. There, at one mean-value k-point, away from Γ, VASP relaxed seven defect structures with PBEsol, and then, with r²SCAN, the best at each charge that the defect held. A relaxation stops, often at its first step in the second functional, once it is predicted to gain under 4 meV more in the first or 8 meV in the second, and that gain is counted. One that runs out of steps may have up to 50 meV left. The size correction (after Kumagai and Oba) uses a static permittivity of 7.0 to 12.9 by axis. Of three sites it is on the one that is lowest at a charge of +2, by 0.93 and 1.01 eV in PBEsol. Its other charges were started only there, and on another site its levels may differ. Of the five sites that O has, only three were calculated.", "VASP then ran DD-RSH-CAM on three of the defect's structures and on the perfect cell, with the atoms held. Those are the states that were stable in r²SCAN or might become so, and the hybrid hasn't tested any other charge. The valence-band top is the perfect cell's highest level, moved by r²SCAN's step from its k-point to the true top, and the gap of 6.3 eV is DD-RSH-CAM's by our DFT code. DD-RSH-CAM's share of exact exchange falls from 100% at short range to 30% at long range, which is the inverse of the crystal's electronic permittivity, and is half way between at 0.4 Å. Where a band edge is made of d levels whose shell isn't full, DD-RSH-CAM's gap can be far too wide: by 1 to 3 eV in the monoxides from MnO to NiO (Liu et al., 2020, J. Phys.: Condens. Matter 32, 015502). In our tests it is 0.7 eV too wide in TiO₂, whose shell is empty, and in LiCoO₂, whose cobalt has no moment, it is 6.5 eV where HSE06 gives 4.2.", "The remaining notes are on the crystal's structure and ground state.", "In our tests on thirteen oxides of pentavalent V, the gap in r²SCAN was from 13% narrower than the measured one to 30% wider, and more often wider."], "caution": "Some of these results are doubtful; see the notes after them.", "structure": {"cell": {"a": 8.033, "b": 12.888, "c": 9.806}, "sites": [["Sr", "8c", 0.136, 0.1792, 0.2341], ["V", "8c", 0.0862, 0.5962, 0.9511], ["Se", "8c", 0.1707, 0.5915, 0.5542], ["O", "8c", 0.0484, 0.0158, 0.373], ["O", "8c", 0.1284, 0.6122, 0.391], ["O", "8c", 0.1363, 0.1545, 0.5692], ["O", "8c", 0.1859, 0.6684, 0.8428], ["O", "8c", 0.2288, 0.0387, 0.0575], ["F", "8c", 0.0982, 0.7011, 0.1061]], "relaxed_in": "r²SCAN", "starting_structure": "a measured one from the Crystallography Open Database"}, "values": {"host_band_gap_eV": 6.34, "stable_charges": [2, 1, 0], "further_charges_may_be_stable": true, "transition_levels": [{"charges": "+2/+1", "above_valence_band_eV": 3.27, "below_conduction_band_eV": 3.07}, {"charges": "+1/0", "above_valence_band_eV": 3.69, "below_conduction_band_eV": 2.65}]}, "ground_state": {"method": "r²SCAN", "program": "our DFT code", "energy_above_hull_meV_per_atom": 0, "magnetic_order": "none"}, "notes_on_the_results": {"notes": ["As the Fermi level rises through the gap, the defect's charge goes from +2 to +1, then 0. (+2/+1) lies 3.27 eV above the valence-band top and 3.07 eV below the conduction-band bottom. (+1/0) lies 3.69 eV above the valence-band top and 2.65 eV below the conduction-band bottom. No negative state was found to be stable in the gap.", "Counting from the valence-band top, the study from r²SCAN's energies, in HSE06's gap of 4.5 eV, has (+2/+1) at 2.11 eV; (+1/0) at 2.44 eV. That puts (+2/+1) 2.38 eV and (+1/0) 2.05 eV below HSE06's conduction-band bottom.", "At a charge of +2, its nearest Se (at first 1.66 Å away) moves about 0.65 Å outwards. At a charge of +1, with one unpaired electron and 53% of the atoms' spin on one Se, its nearest Se (at first 1.66 Å away) moves about 0.25 Å outwards. At a charge of 0, its nearest Se (at first 1.66 Å away) moves about 0.1 Å inwards.", "At a charge of +2, DD-RSH-CAM leaves a force of 2.5 eV/Å, net of any in the perfect cell, on an atom, so that state might gain up to some tenths of an eV by relaxing.", "No run was made at a negative charge, since the search stops where PBEsol shows no level of the defect's own for more electrons, so such a state isn't ruled out."]}, "run_times": {"this_property": ["Our DFT code, r²SCAN DFPT permittivity and Born charges with their ground state (72 atoms, 12 k-points, further k-points of its own for the field's response): 85 s on 16 vCPUs (AMD EPYC).", "Our DFT code, RPA@r²SCAN dielectric matrix at one q-point with its ground state (72 atoms, 1 k-point, 4,235 empty bands, 100 eV screening cutoff): 7.4 min on 16 vCPUs (AMD EPYC).", "Our DFT code, DD-RSH-CAM single point (72 atoms, 4 k-points): 5.2 min on 32 vCPUs (AMD EPYC).", "Our DFT code, DD-RSH-CAM's screened stand-in single point with band energies (72 atoms, 4 k-points, bands at 1 k-point): 5.4 min on 32 vCPUs (Intel Xeon).", "Our DFT code, r²SCAN single point (72 atoms, 12 k-points): 19 s on 16 vCPUs (AMD EPYC).", "Our DFT code, HSE06 single point with band energies (72 atoms, 4 k-points, bands at 1 k-point): 4.0 min on 32 vCPUs (AMD EPYC).", "Our DFT code, r²SCAN single point with band energies (72 atoms, 24 k-points, bands at 4 k-points): 27 s on 16 vCPUs (AMD EPYC).", "Our DFT code, r²SCAN DFPT Γ-point phonons, permittivity and Born charges with their ground state (72 atoms, 12 k-points, further k-points of its own for the field's response): 7.2 min on 16 vCPUs (AMD EPYC).", "pydefect, finite-size charge corrections, 10 runs: 2 to 4 s each on 4 vCPUs (AMD EPYC), summing to 28 s.", "Its runs, timed or not, include those on the perfect crystal, and the semilocal search for the defect's structures."]}}